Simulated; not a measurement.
{"material": "Al₃Sc(111) on LaScO₃(100) (orthorhombic perovskite structure)", "family": "metal films on oxides and halides", "design": {"metal": "Al3Sc(111)", "substrate": "LaScO3(100)"}, "interface": "Al₃Sc(111) on LaScO₃(100) (orthorhombic perovskite structure)", "metal_structure": "L1₂", "model": "A clean film on a clean face, at 0 K. It is strained to a common cell with at least six of its atoms to a layer, and never to a smaller one or a multiple of that, even where the two lattices match, so it usually meets the face at many different sites. The work of adhesion is the work to part them, or twice the metal's surface energy if that is less. The contact angle follows from it by the Young–Dupré equation.", "method": "r²SCAN+rVV10 with PAW at 450 eV, in the DFT code. The learned potential PET-MAD searched for the face's reconstruction and the film's placing, and DFT relaxed the lowest that it found, with the ceramic's lower half held and the film's outer layers rigid. There is no dipole correction. Each material's crystal and surface energy, and an insulator's band edges, were calculated once beforehand, and aren't among this design's timed runs.", "check_against_measurements": {"summary": "The work of adhesion was compared with published wetting, mostly read at second hand (Harding 1970, Ogino 1973, Li 1992, Gladkikh 2015, and others). Nearly all is of liquid drops, whose works were divided by 0.78, the median ratio of the liquids' measured tensions to the calculated surface energies. On 46 pairs, changes were 0.73 J/m² off, against 0.84 for predicting none, but changes of substrate alone were no better than predicting none, and Fe, Co and Ni on silica came out about 1 J/m² too low. So the least change is supported only for a change of metal. A single contact angle, fitted to all pairs, does better, at 0.60. Pairs that reacted in the laboratory were left out, though some are allowed here, such as Ti on MgO. The angle was not scored, and the height and the barrier are unchecked. Three pairs that were found later, on Y₂O₃ and BaTiO₃, were missed by 0.4 to 0.6 J/m², and leave those figures nearly as they are. Only 16 of the listed crystals were compared, so the rest are unchecked, as are films of Sb, Bi and compounds.", "properties": {"work of adhesion": {"bar": "missed, with an error in a change of 0.73 J/m² where at most 0.45 was allowed, and 73% of signs right where 80% were needed", "least_change_taken_as_resolved": "0.8 J/m²"}}, "failed": {"a work of adhesion's change between two substrates": "an error in a change of 0.68 J/m², against a bar of 0.45 and 0.60 for predicting no change"}}, "warnings": ["To fit the cell, the film is strained by over 7% in one direction, far more than a thick film would hold. The work to part is that strained film's, while the metal's surface energy, which sets the contact angle and caps the work of adhesion, is the unstrained one.", "The film is perfectly ordered, and none of its elements is let gather at a face. Its contact angle is only formal."], "caution": "Some of these results are doubtful; see the notes after them.", "work_of_adhesion_J_per_m2": 1.28, "work_to_part_J_per_m2": 1.28, "work_to_part_before_sides_relax_J_per_m2": 2.18, "work_to_part_by_PET_MAD_J_per_m2": 1.02, "given_back_as_sides_relax_J_per_m2": {"film": 0.21, "ceramic": 0.69}, "contact_angle_degrees": 98, "metal_surface_energy_J_per_m2": 1.5, "ceramic_surface_energy_mean_of_both_faces_J_per_m2": 1.45, "first_layer_above_highest_ceramic_atom_angstrom": 1.63, "first_layer_to_nearest_ceramic_atom": {"Al–O": {"least_angstrom": 1.82, "mean_angstrom": 2.89, "film_atoms": 15, "film_atoms_near_the_least": 4, "near_means_within_angstrom": 0.35}, "Al–La": {"least_angstrom": 3.12, "mean_angstrom": 3.69, "film_atoms": 15, "film_atoms_near_the_least": 5, "near_means_within_angstrom": 0.35}, "Al–Sc": {"least_angstrom": 3.09, "mean_angstrom": 3.64, "film_atoms": 15, "film_atoms_near_the_least": 7, "near_means_within_angstrom": 0.35}, "Sc–O": {"least_angstrom": 2.06, "mean_angstrom": 2.47, "film_atoms": 5, "film_atoms_near_the_least": 3, "near_means_within_angstrom": 0.35}, "Sc–La": {"least_angstrom": 3.35, "mean_angstrom": 3.67, "film_atoms": 5, "film_atoms_near_the_least": 3, "near_means_within_angstrom": 0.35}, "Sc–Sc": {"least_angstrom": 3.28, "mean_angstrom": 3.55, "film_atoms": 5, "film_atoms_near_the_least": 3, "near_means_within_angstrom": 0.35}}, "in_the_top_angstrom_of_a_cell_of_the_bare_face": "4 O, 1 La and 2 Sc", "area_angstrom2": 137.2, "film_principal_strains": [0.0343, -0.0798], "angle_as_laid_between_film_shortest_in_plane_bond_and_face_shortest_repeat_degrees": 0.0, "k_mesh": [5, 1, 1], "electron_barrier_with_HSE06_edges_eV": 1.89, "ceramic_HSE06_gap_on_its_mesh_eV": 5.86, "barrier_range_over_the_middle_atoms_eV": 0.55, "barrier_definition": "The bulk's HSE06 conduction edge, lined up on the electrostatic potential at the slab's middle atoms, less the slab's r²SCAN+rVV10 Fermi level. The range is the span of those atoms' line-ups. That span is between single sites of a thin, relaxed slab, and isn't the mean's error. In 173 test designs the innermost atoms alone moved the mean by at most about 0.25 eV.", "bulk_HSE06_and_r2SCAN_edges_seconds_on_16_CPUs": 309, "crystals": ["LaScO₃ is indexed in Pnma, with a = 5.776 Å, b = 8.071 Å, c = 5.665 Å, as DFT relaxed it. It started from the Crystallography Open Database's entry 1532823, which PET-MAD relaxed first.", "Al₃Sc is indexed in Pm-3m, with a = 4.079 Å, as DFT relaxed it. It started from the Materials Project's entry mp-2121, which PET-MAD relaxed first."], "structure_relaxed_by_PET_MAD": {"cell_angstrom": [[0.0, 5.665, 0.0], [-24.214, 0.0, 0.0], [0.0, 0.0, 30.789]], "elements": ["O", "O", "O", "O", "O", "O", "La", "La", "La", "O", "O", "O", "Sc", "Sc", "Sc", "Sc", "Sc", "Sc", "O", "O", "O", "La", "La", "La", "O", "O", "O", "O", "O", "O", "O", "O", "O", "O", "O", "O", "La", "La", "La", "O", "O", "O", "Sc", "Sc", "Sc", "Sc", "Sc", "Sc", "O", "O", "O", "La", "La", "La", "O", "O", "O", "O", "O", "O", "O", "O", "O", "O", "O", "O", "La", "La", "La", "O", "O", "O", "Sc", "Sc", "Sc", "Sc", "Sc", "Sc", "O", "O", "O", "La", "La", "La", "O", "O", "O", "O", "O", "O", "O", "O", "O", "O", "O", "O", "La", "La", "La", "O", "O", "O", "Sc", "Sc", "Sc", "Sc", "Sc", "Sc", "O", "O", "O", "La", "La", "La", "O", "O", "O", "O", "O", "O", "Al", "Al", "Al", "Al", "Al", "Al", "Al", "Al", "Al", "Al", "Al", "Al", "Al", "Al", "Al", "Sc", "Sc", "Sc", "Sc", "Sc", "Al", "Al", "Al", "Al", "Al", "Al", "Al", "Al", "Al", "Al", "Al", "Al", "Al", "Al", "Al", "Sc", "Sc", "Sc", "Sc", "Sc", "Al", "Al", "Al", "Al", "Al", "Al", "Al", "Al", "Al", "Al", "Al", "Al", "Al", "Al", "Al", "Sc", "Sc", "Sc", "Sc", "Sc", "Al", "Al", "Al", "Al", "Al", "Al", "Al", "Al", "Al", "Al", "Al", "Al", "Al", "Al", "Al", "Sc", "Sc", "Sc", "Sc", "Sc"], "positions_angstrom": [[-4.155, 0.891, 5.501], [-12.227, 0.891, 5.501], [-20.298, 0.891, 5.501], [-7.952, 0.891, 5.5], [-16.024, 0.891, 5.5], [-24.095, 0.891, 5.5], [-2.018, 0.109, 6.211], [-10.09, 0.109, 6.211], [-18.161, 0.109, 6.211], [-6.054, 3.338, 6.114], [-14.126, 3.338, 6.114], [-22.197, 3.338, 6.114], [-24.113, 2.668, 6.434], [-7.97, 2.668, 6.434], [-16.042, 2.668, 6.434], [-4.138, 2.668, 6.433], [-12.209, 2.668, 6.433], [-20.281, 2.668, 6.433], [-2.018, 2.457, 6.499], [-10.09, 2.457, 6.499], [-18.161, 2.457, 6.499], [-6.055, 5.635, 6.536], [-14.126, 5.635, 6.536], [-22.197, 5.635, 6.536], [-3.653, 4.466, 7.526], [-11.725, 4.466, 7.526], [-19.796, 4.466, 7.526], [-0.382, 4.466, 7.526], [-8.454, 4.466, 7.526], [-16.525, 4.466, 7.526], [-4.447, 1.719, 8.154], [-12.518, 1.719, 8.154], [-20.59, 1.719, 8.154], [-7.659, 1.718, 8.153], [-15.73, 1.718, 8.153], [-23.802, 1.718, 8.153], [-2.019, 2.933, 8.971], [-10.09, 2.933, 8.971], [-18.162, 2.933, 8.971], [-6.054, 5.099, 9.076], [-14.125, 5.099, 9.076], [-22.196, 5.099, 9.076], [-24.192, 5.636, 9.234], [-8.049, 5.636, 9.234], [-16.12, 5.636, 9.234], [-4.059, 5.636, 9.233], [-12.13, 5.636, 9.233], [-20.202, 5.636, 9.233], [-2.018, 0.529, 9.326], [-10.09, 0.529, 9.326], [-18.161, 0.529, 9.326], [-6.054, 2.774, 9.602], [-14.125, 2.774, 9.602], [-22.197, 2.774, 9.602], [-3.618, 3.99, 10.446], [-11.69, 3.99, 10.446], [-19.761, 3.99, 10.446], [-0.418, 3.99, 10.446], [-8.489, 3.99, 10.446], [-16.56, 3.99, 10.446], [-4.464, 1.12, 11.025], [-12.47, 1.12, 11.027], [-20.556, 1.148, 10.997], [-7.646, 1.126, 11.025], [-15.757, 1.147, 11.019], [-23.844, 1.129, 10.988], [-2.036, 5.626, 11.892], [-10.068, 5.615, 11.887], [-18.163, 5.628, 11.852], [-6.054, 3.37, 11.998], [-14.108, 3.344, 12.026], [-22.202, 3.332, 12.054], [-0.03, 2.821, 12.106], [-8.062, 2.839, 12.136], [-16.166, 2.843, 12.173], [-4.058, 2.823, 12.145], [-12.084, 2.819, 12.153], [-20.145, 2.822, 12.17], [-2.062, 2.307, 12.269], [-10.054, 2.295, 12.325], [-18.151, 2.299, 12.427], [-6.054, 0.088, 12.447], [-14.129, 0.047, 12.391], [-22.202, 0.063, 12.358], [-3.851, 4.411, 13.513], [-11.647, 4.462, 13.372], [-19.768, 4.526, 13.316], [-0.42, 4.513, 13.253], [-8.292, 4.545, 13.327], [-16.509, 4.596, 13.266], [-4.498, 1.624, 13.93], [-12.443, 1.707, 13.974], [-20.602, 1.678, 13.909], [-7.602, 1.673, 13.939], [-15.736, 1.766, 13.97], [-23.898, 1.689, 13.866], [-2.036, 2.825, 14.671], [-10.06, 2.84, 14.728], [-18.163, 2.865, 14.885], [-6.034, 5.38, 15.538], [-14.054, 5.18, 14.755], [-22.263, 5.227, 14.72], [-0.11, 5.607, 14.951], [-8.159, 5.644, 15.083], [-16.202, 5.667, 14.969], [-3.909, 5.661, 15.16], [-12.021, 5.633, 15.024], [-20.148, 5.629, 14.976], [-2.029, 0.52, 14.742], [-10.064, 0.507, 14.867], [-18.176, 0.53, 15.031], [-6.058, 2.884, 15.231], [-14.129, 2.893, 15.262], [-22.297, 2.927, 15.102], [-3.14, 4.133, 16.441], [-11.514, 3.935, 16.391], [-20.191, 3.776, 15.978], [-0.331, 3.798, 15.927], [-8.305, 3.772, 15.988], [-16.247, 3.948, 16.012], [-20.484, 9.891, 17.741], [-15.949, 7.224, 18.116], [-35.301, 5.067, 17.906], [-30.291, 8.573, 18.361], [-25.407, 6.623, 18.199], [-18.318, 5.732, 18.222], [-13.609, 9.008, 18.399], [-32.991, 6.66, 18.071], [-28.087, 10.109, 18.09], [-23.131, 8.026, 18.311], [-18.305, 8.52, 18.42], [-13.48, 6.254, 18.032], [-32.765, 9.504, 17.803], [-27.983, 7.227, 17.984], [-22.948, 5.359, 18.163], [-20.664, 7.016, 18.355], [-15.974, 10.084, 17.989], [-35.391, 7.965, 18.096], [-30.419, 5.751, 17.786], [-25.431, 9.488, 17.763], [-22.322, 6.658, 20.564], [-17.456, 9.988, 20.571], [-12.659, 7.672, 20.53], [-32.026, 5.404, 20.395], [-27.198, 8.763, 20.292], [-19.846, 8.344, 20.637], [-15.047, 6.002, 20.466], [-34.407, 9.426, 20.418], [-29.568, 7.094, 20.465], [-24.654, 4.984, 20.45], [-19.86, 5.499, 20.581], [-15.083, 8.833, 20.575], [-34.434, 6.587, 20.488], [-29.6, 9.986, 20.543], [-24.744, 7.828, 20.543], [-22.239, 9.509, 20.575], [-17.465, 7.142, 20.661], [-12.617, 4.863, 20.559], [-32.02, 8.232, 20.553], [-27.15, 5.936, 20.548], [-19.069, 6.926, 22.933], [-14.226, 10.324, 22.933], [-33.597, 8.058, 22.933], [-28.754, 5.793, 22.933], [-23.912, 9.191, 22.933], [-21.49, 5.226, 22.933], [-16.647, 8.625, 22.933], [-36.019, 6.359, 22.933], [-31.176, 9.758, 22.933], [-26.333, 7.492, 22.933], [-21.49, 8.058, 22.933], [-16.647, 5.793, 22.933], [-36.019, 9.191, 22.933], [-31.176, 6.926, 22.933], [-26.333, 10.324, 22.933], [-19.069, 9.758, 22.933], [-14.226, 7.492, 22.933], [-33.597, 5.226, 22.933], [-28.754, 8.625, 22.933], [-23.912, 6.359, 22.933], [-20.683, 9.569, 25.289], [-15.84, 7.303, 25.289], [-35.212, 5.037, 25.289], [-30.369, 8.436, 25.289], [-25.526, 6.17, 25.289], [-18.262, 5.604, 25.289], [-13.419, 9.002, 25.289], [-32.79, 6.737, 25.289], [-27.947, 10.136, 25.289], [-23.104, 7.87, 25.289], [-18.262, 8.436, 25.289], [-13.419, 6.17, 25.289], [-32.79, 9.569, 25.289], [-27.947, 7.303, 25.289], [-23.104, 5.037, 25.289], [-20.683, 6.737, 25.289], [-15.84, 10.136, 25.289], [-35.212, 7.87, 25.289], [-30.369, 5.604, 25.289], [-25.526, 9.002, 25.289]]}, "structure_relaxed_by_DFT": {"cell_angstrom": [[0.0, 5.665, 0.0], [-24.214, 0.0, 0.0], [0.0, 0.0, 30.789]], "elements": ["O", "O", "O", "O", "O", "O", "La", "La", "La", "O", "O", "O", "Sc", "Sc", "Sc", "Sc", "Sc", "Sc", "O", "O", "O", "La", "La", "La", "O", "O", "O", "O", "O", "O", "O", "O", "O", "O", "O", "O", "La", "La", "La", "O", "O", "O", "Sc", "Sc", "Sc", "Sc", "Sc", "Sc", "O", "O", "O", "La", "La", "La", "O", "O", "O", "O", "O", "O", "O", "O", "O", "O", "O", "O", "La", "La", "La", "O", "O", "O", "Sc", "Sc", "Sc", "Sc", "Sc", "Sc", "O", "O", "O", "La", "La", "La", "O", "O", "O", "O", "O", "O", "O", "O", "O", "O", "O", "O", "La", "La", "La", "O", "O", "O", "Sc", "Sc", "Sc", "Sc", "Sc", "Sc", "O", "O", "O", "La", "La", "La", "O", "O", "O", "O", "O", "O", "Al", "Al", "Al", "Al", "Al", "Al", "Al", "Al", "Al", "Al", "Al", "Al", "Al", "Al", "Al", "Sc", "Sc", "Sc", "Sc", "Sc", "Al", "Al", "Al", "Al", "Al", "Al", "Al", "Al", "Al", "Al", "Al", "Al", "Al", "Al", "Al", "Sc", "Sc", "Sc", "Sc", "Sc", "Al", "Al", "Al", "Al", "Al", "Al", "Al", "Al", "Al", "Al", "Al", "Al", "Al", "Al", "Al", "Sc", "Sc", "Sc", "Sc", "Sc", "Al", "Al", "Al", "Al", "Al", "Al", "Al", "Al", "Al", "Al", "Al", "Al", "Al", "Al", "Al", "Sc", "Sc", "Sc", "Sc", "Sc"], "positions_angstrom": [[-4.155, 0.891, 5.501], [-12.227, 0.891, 5.501], [-20.298, 0.891, 5.501], [-7.952, 0.891, 5.5], [-16.024, 0.891, 5.5], [-24.095, 0.891, 5.5], [-2.018, 0.109, 6.211], [-10.09, 0.109, 6.211], [-18.161, 0.109, 6.211], [-6.054, 3.338, 6.114], [-14.126, 3.338, 6.114], [-22.197, 3.338, 6.114], [-24.113, 2.668, 6.434], [-7.97, 2.668, 6.434], [-16.042, 2.668, 6.434], [-4.138, 2.668, 6.433], [-12.209, 2.668, 6.433], [-20.281, 2.668, 6.433], [-2.018, 2.457, 6.499], [-10.09, 2.457, 6.499], [-18.161, 2.457, 6.499], [-6.055, 5.635, 6.536], [-14.126, 5.635, 6.536], [-22.197, 5.635, 6.536], [-3.653, 4.466, 7.526], [-11.725, 4.466, 7.526], [-19.796, 4.466, 7.526], [-0.382, 4.466, 7.526], [-8.454, 4.466, 7.526], [-16.525, 4.466, 7.526], [-4.447, 1.719, 8.154], [-12.518, 1.719, 8.154], [-20.59, 1.719, 8.154], [-7.659, 1.718, 8.153], [-15.73, 1.718, 8.153], [-23.802, 1.718, 8.153], [-2.019, 2.933, 8.971], [-10.09, 2.933, 8.971], [-18.162, 2.933, 8.971], [-6.054, 5.099, 9.076], [-14.125, 5.099, 9.076], [-22.196, 5.099, 9.076], [-24.192, 5.636, 9.234], [-8.049, 5.636, 9.234], [-16.12, 5.636, 9.234], [-4.059, 5.636, 9.233], [-12.13, 5.636, 9.233], [-20.202, 5.636, 9.233], [-2.018, 0.529, 9.326], [-10.09, 0.529, 9.326], [-18.161, 0.529, 9.326], [-6.054, 2.774, 9.602], [-14.125, 2.774, 9.602], [-22.197, 2.774, 9.602], [-3.618, 3.99, 10.446], [-11.69, 3.99, 10.446], [-19.761, 3.99, 10.446], [-0.418, 3.99, 10.446], [-8.489, 3.99, 10.446], [-16.56, 3.99, 10.446], [-4.476, 1.113, 11.012], [-12.474, 1.12, 11.004], [-20.56, 1.15, 10.978], [-7.642, 1.122, 11.006], [-15.75, 1.153, 10.994], [-23.834, 1.132, 10.963], [-2.043, 5.61, 11.939], [-10.064, 5.603, 11.905], [-18.165, 5.628, 11.898], [-6.057, 3.37, 11.998], [-14.101, 3.334, 12.014], [-22.207, 3.316, 12.045], [-0.034, 2.807, 12.103], [-8.058, 2.823, 12.128], [-16.161, 2.838, 12.176], [-4.063, 2.808, 12.141], [-12.09, 2.801, 12.156], [-20.147, 2.814, 12.174], [-2.063, 2.317, 12.222], [-10.055, 2.298, 12.271], [-18.15, 2.321, 12.394], [-6.05, 0.073, 12.486], [-14.132, 0.039, 12.391], [-22.206, 0.045, 12.357], [-3.854, 4.411, 13.476], [-11.659, 4.449, 13.361], [-19.838, 4.54, 13.268], [-0.38, 4.502, 13.238], [-8.295, 4.533, 13.312], [-16.458, 4.598, 13.226], [-4.48, 1.626, 13.898], [-12.425, 1.692, 13.949], [-20.6, 1.682, 13.895], [-7.626, 1.671, 13.902], [-15.731, 1.759, 13.948], [-23.93, 1.683, 13.849], [-2.042, 2.795, 14.667], [-10.055, 2.822, 14.7], [-18.148, 2.83, 14.921], [-6.038, 5.358, 15.409], [-14.046, 5.194, 14.734], [-22.275, 5.264, 14.705], [-0.118, 5.592, 14.957], [-8.155, 5.638, 15.068], [-16.191, 5.656, 14.954], [-3.915, 5.648, 15.137], [-12.016, 5.616, 15.009], [-20.156, 5.615, 14.95], [-2.037, 0.488, 14.636], [-10.068, 0.506, 14.831], [-18.177, 0.489, 14.873], [-6.08, 2.901, 15.186], [-14.131, 2.892, 15.263], [-22.312, 2.93, 15.048], [-3.103, 4.145, 16.411], [-11.454, 3.923, 16.398], [-20.22, 3.784, 15.934], [-0.333, 3.793, 15.911], [-8.322, 3.786, 15.957], [-16.249, 3.939, 15.968], [-20.487, 9.876, 17.695], [-15.978, 7.199, 18.032], [-35.291, 5.066, 17.897], [-30.251, 8.57, 18.306], [-25.38, 6.597, 18.141], [-18.333, 5.752, 18.138], [-13.66, 8.941, 18.378], [-32.984, 6.651, 18.008], [-28.087, 10.115, 18.03], [-23.125, 8.036, 18.271], [-18.324, 8.498, 18.335], [-13.506, 6.177, 17.973], [-32.743, 9.457, 17.763], [-27.957, 7.185, 17.935], [-22.963, 5.358, 18.107], [-20.686, 6.984, 18.336], [-16.007, 10.048, 17.971], [-35.406, 7.956, 18.021], [-30.422, 5.73, 17.8], [-25.454, 9.447, 17.763], [-22.32, 6.666, 20.538], [-17.473, 9.979, 20.526], [-12.659, 7.671, 20.497], [-32.031, 5.416, 20.362], [-27.204, 8.79, 20.275], [-19.837, 8.348, 20.603], [-15.032, 6.019, 20.41], [-34.416, 9.423, 20.372], [-29.553, 7.126, 20.441], [-24.65, 4.99, 20.434], [-19.854, 5.497, 20.542], [-15.09, 8.838, 20.554], [-34.438, 6.598, 20.457], [-29.607, 10.003, 20.51], [-24.745, 7.826, 20.499], [-22.227, 9.516, 20.51], [-17.455, 7.14, 20.602], [-12.614, 4.855, 20.5], [-32.014, 8.238, 20.488], [-27.135, 5.95, 20.487], [-19.061, 6.946, 22.887], [-14.218, 10.345, 22.887], [-33.59, 8.079, 22.887], [-28.747, 5.813, 22.887], [-23.904, 9.212, 22.887], [-21.483, 5.247, 22.887], [-16.64, 8.645, 22.887], [-36.011, 6.38, 22.887], [-31.168, 9.778, 22.887], [-26.325, 7.512, 22.887], [-21.483, 8.079, 22.887], [-16.64, 5.813, 22.887], [-36.011, 9.212, 22.887], [-31.168, 6.946, 22.887], [-26.325, 10.345, 22.887], [-19.061, 9.778, 22.887], [-14.218, 7.512, 22.887], [-33.59, 5.247, 22.887], [-28.747, 8.645, 22.887], [-23.904, 6.38, 22.887], [-20.676, 9.589, 25.242], [-15.833, 7.324, 25.242], [-35.204, 5.058, 25.242], [-30.361, 8.456, 25.242], [-25.518, 6.191, 25.242], [-18.254, 5.624, 25.242], [-13.411, 9.023, 25.242], [-32.783, 6.757, 25.242], [-27.94, 10.156, 25.242], [-23.097, 7.89, 25.242], [-18.254, 8.456, 25.242], [-13.411, 6.191, 25.242], [-32.783, 9.589, 25.242], [-27.94, 7.324, 25.242], [-23.097, 5.058, 25.242], [-20.676, 6.757, 25.242], [-15.833, 10.156, 25.242], [-35.204, 7.89, 25.242], [-30.361, 5.624, 25.242], [-25.518, 9.023, 25.242]]}, "notes_on_the_results": {"warnings": ["The ceramic's top, from which the height is taken, is at its highest O, and 0.49 Å above the bare face's. Of the atoms in its outer 1 Å, 3 of 10 O have risen by 0.48 to 0.49 Å, 1 of 6 Sc has risen by 0.15 Å, 3 of 10 O have sunk by 0.43 to 0.67 Å and 1 of 4 La has sunk by 0.16 Å. The rest have kept their heights within 0.1 Å."]}, "run_times": ["search of a film's placings with PET-MAD (200 atoms): 215 s on 16 vCPUs (AMD EPYC).", "r²SCAN+rVV10 relaxation of a slab, 5 runs (80 to 200 atoms): 84 to 1,497 s each on 16 vCPUs (AMD EPYC, Intel Xeon).", "r²SCAN+rVV10 levels of a slab (200 atoms): 81 s on 16 vCPUs (AMD EPYC)."]}